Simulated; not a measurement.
{"formula": "RbCu2VS4", "space_group": "Ama2", "property": "point defect", "of": {"defect": "Rb on Cu's site", "site": ["Cu", "4a", 0, 0, 0.2629]}, "method": {"name": "r²SCAN supercell at one k-point, searched from several starting structures in PBEsol, corrected for its size, and set against HSE06's band edges", "program": "VASP 6.6.1, with our DFT code for the band edges and the permittivity, and pydefect 0.10.1 for the correction"}, "notes": ["An electron that might trap itself beside it wasn't sought. Only the nearest neighbours are listed, so longer bonds may be left out.", "The remaining notes are on the crystal's structure and ground state.", "r²SCAN puts Cu's and Ag's filled d levels too high, so such a compound's gap is typically 0.6 to 1.1 eV too narrow, and can close."], "caution": "Some of these results are doubtful; see the notes after them.", "values": {"host_band_gap_eV": 2.15, "stable_charges": [0], "transition_levels": [], "formation_energy_with_fermi_level_at_valence_band_top_eV": {"0": 1.43}, "formation_energy_with_fermi_level_in_mid_gap_eV": 1.43, "growth_for_these_energies": {"favours_the_defect": "most", "chemical_potentials_from_elements_at_0_K_eV": {"Rb": -1.85, "Cu": 0.0}, "in_equilibrium_with": ["solid Rb₂CuVS₄ from the Materials Project"]}, "opposite_growth": {"chemical_potentials_from_elements_at_0_K_eV": {"Rb": -2.15, "Cu": 0.0}, "in_equilibrium_with": ["solid Cu₃VS₄ from the Materials Project"], "adds_to_formation_energy_eV": 0.3}}, "structure": {"cell": {"a": 7.404, "b": 18.397, "c": 5.391}, "sites": [["Rb", "4b", 0.25, 0.1826, 0], ["Cu", "4a", 0, 0, 0.2629], ["Cu", "4b", 0.25, 0.396, 0.2464], ["V", "4b", 0.25, 0.3934, 0.7468], ["S", "4b", 0.25, 0.2991, 0.5096], ["S", "4b", 0.25, 0.4927, 0.5137], ["S", "8c", 0.0095, 0.3942, 0.9814]], "relaxed_in": "r²SCAN", "starting_structure": "a measured one from the Crystallography Open Database"}, "ground_state": {"method": "r²SCAN", "program": "our DFT code", "energy_above_hull_meV_per_atom": 0, "magnetic_order": "none"}, "notes_on_the_results": {"notes": ["Charges from +2 to −2 were calculated, in a supercell of 64 atoms whose images lie 12.1 Å apart. There, at one mean-value k-point, away from Γ, VASP relaxed 18 defect structures with PBEsol, and then, with r²SCAN, the best at each charge that the defect held. A relaxation stops, often at its first step in the second functional, once it is predicted to gain under 4 meV more in the first or 8 meV in the second, and that gain is counted. One that runs out of steps may have up to 50 meV left. The size correction (after Kumagai and Oba) uses a static permittivity of 7.5 to 8.7 by axis. Of two sites it is on the one that is lowest at a charge of 0, by 0.93 eV in PBEsol. Its other charges were started only there, and on another site its levels may differ.", "Aligned by the mean electrostatic potential, HSE06's valence-band top lies 0.53 eV below r²SCAN's, and its conduction-band bottom 0.34 eV above r²SCAN's, whose gap is 1.28 eV with the supercell's settings. Unless it is said below, a deep level stays put while those edges move, so its depth changes by that edge's shift.", "The defect is neutral at every Fermi level, with no level in the gap.", "At a charge of 0, it has 6 S at 3.00 to 3.21 Å, 2 Cu at 3.32 to 3.36 Å and 2 V at 3.54 Å, where Cu had 4 S at 2.28 Å and 2 V at 2.70 Å, and lies 1.4 Å off the site, and 2 S atoms have moved 1.1 Å away from the defect's site.", "With the Fermi level at the valence-band top, the formation energy is 2.73 eV at a charge of +2. By these runs that charge is never stable, and in a larger cell the defect may not keep it.", "The supercell's shape and volume were held, and the strain around this Rb reaches its images, so the formation energies may be too high or too low."], "on_the_method": {"known_error": "This sort of defect wasn't checked systematically, but donors' levels deeper than 0.1 eV were 0.4 eV from measured ones on average, and anion vacancies' 0.6 eV; formation energies were 0.5 eV off for Schottky and Frenkel pairs, nearly all in halides, and a like calculation of neutral oxygen vacancies was 0.8 eV off."}}, "run_times": {"this_property": ["Our DFT code, r²SCAN single point (16 atoms, 36 k-points): 36 s on 4 vCPUs (Intel Xeon Platinum 8259CL).", "Our DFT code, HSE06 single point with band energies (16 atoms, 48 k-points, bands at 1 k-point): 4.1 min on 16 vCPUs (AMD EPYC).", "Our DFT code, r²SCAN single point with band energies (16 atoms, 48 k-points, bands at 4 k-points): 18 s on 4 vCPUs (AMD EPYC).", "Our DFT code, r²SCAN DFPT Γ-point phonons, permittivity and Born charges with their ground state (16 atoms, 72 k-points, further k-points of its own for the field's response): 4.0 min on 4 vCPUs (AMD EPYC 9R45).", "pydefect, finite-size charge corrections, 15 runs: 2 to 3 s each on 4 vCPUs (AMD EPYC), summing to 40 s.", "Its runs, timed or not, include those on the perfect crystal, and any on an element, but not those behind its hull of competing phases."]}}